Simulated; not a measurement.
{"formula": "CaMgCo2Ge2", "space_group": "P-3m1", "property": "plasma frequency and Fermi velocity", "method": {"name": "r²SCAN", "program": "The DFT code and BoltzTraP2 26.3.1", "known_error": "In our tests on 28 metals, its plasma frequencies missed the measured ones by 13% in the median and were mostly too high, most of all in the magnets Fe and FeSn, at 1.7 and 2.6 times the measured."}, "notes": ["BoltzTraP2 interpolated the bands from 783 irreducible k-points. The sums over the Fermi surface are at 300 K, without spin–orbit coupling, averaged over magnetic domains. The plasma frequency is Drude's, unscreened. All electrons are taken to have one mean free path λ, which isn't calculated. Correlations that make electrons heavier are left out.", "These are the figures of the magnetic order that is given, and can change much with that order.", "The remaining notes are on the crystal's structure and ground state.", "r²SCAN puts the magnetic metals Cr, Fe and Co too low in energy beside many of their compounds, so one that has been made can seem unstable, most of all where that element is among its competing phases.", "r²SCAN can give a metal moments that are too large, or that the real one lacks, and can choose the wrong order."], "caution": "The crystal's structure or ground state is in some doubt; see the notes after the results.", "structure": {"cell": {"a": 4.138, "c": 6.939}, "sites": [["Ca", "1a", 0, 0, 0], ["Mg", "1b", 0, 0, 0.5], ["Co", "2d", "1/3", "2/3", 0.361], ["Ge", "2d", "1/3", "2/3", 0.7133]], "relaxed_in": "r²SCAN", "starting_structure": "a calculated one from the Alexandria database"}, "values": {"plasma_frequency_eV": 3.31, "rms_fermi_velocity_1e5_m_per_s": 3.85, "resistivity_times_mean_free_path_1e-16_ohm_m2": 19.8, "lowest_plasma_frequency_eV": 1.06, "highest_plasma_frequency_eV": 3.99, "resistivity_times_mean_free_path_along_best_axis_1e-16_ohm_m2": 13.9, "resistivity_times_mean_free_path_along_worst_axis_1e-16_ohm_m2": 124}, "ground_state": {"method": "r²SCAN", "program": "dft", "energy_above_hull_meV_per_atom": 81, "magnetic_order": "antiferromagnetic"}, "notes_on_the_results": {"notes": ["The plasma frequency is 3.99 eV in the ab plane and 1.06 along c, with a root mean square of 3.31. On their own k-mesh, these sums have 0.48 states per eV and atom at the Fermi level.", "The resistivity times λ is 13.9 × 10⁻¹⁶ Ω m² in the ab plane and 124 along c, with a harmonic mean of 19.8.", "The remaining notes are on the crystal's structure and ground state.", "In its magnetic order, a distortion strains the crystal by up to 0.7% and shifts atoms by up to 0.02 Å, which is averaged out in the structure that is given."]}, "run_times": {"this_property": ["r²SCAN single point with band energies, 6 runs (12 atoms, 576 k-points, spin-polarised): from 46 s (bands at 112 k-points) to 72 s (bands at 320 k-points) on 16 vCPUs (AMD EPYC), summing to 5.5 min.", "BoltzTraP2, band interpolation and Boltzmann transport, 3 runs (12 atoms, 14 bands): from 5 s (112 irreducible k-points) to 7 s (783 irreducible k-points) on 4 vCPUs (AMD EPYC), summing to 17 s.", "Together these used 89 vCPU-minutes."]}}